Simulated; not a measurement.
{"formula": "RbLiNbF6", "space_group": "P-31c", "property": "relaxed structure and formation energy", "method": {"name": "r²SCAN", "program": "dft", "known_error": "On oxides and halides in our tests, it missed measured formation enthalpies by 0.07 eV per atom and volumes by 1% on average. Its competing phases and elements may have used any of our builds. Put on one zero, their energies agreed within 0.13 meV per atom in nine of ten, but about one magnetic run in fifty ended in another state."}, "notes": ["A learned potential took the relaxation's first steps, and DFT finished it. No distortion of lower symmetry was looked for, except any that an order of spins or orbitals brings, so the crystal may be unstable against one.", "The hull is built from a list of measured and predicted phases of these elements, in the same method. Most of those were relaxed by a learned potential and then loosely by DFT, which in a few left the potential's cell as it was.", "In our tests the cohesive energies of 22 transition metals missed by 0.4 eV per atom on average, and a compound carries its elements' errors in proportion.", "The formation energy is relative to bcc Rb, bcc Li, bcc Nb and F₂ molecules.", "Our list of phases has no other structure of this formula, so none was compared.", "r²SCAN can choose the wrong magnetic order, or give one to a crystal that really has none."], "caution": "Some of these results are doubtful; see the notes after them.", "structure": {"cell": {"a": 5.407, "c": 12.017}, "sites": [["Rb", "2b", 0, 0, 0], ["Li", "2c", "1/3", "2/3", 0.25], ["Nb", "2d", "2/3", "1/3", 0.25], ["F", "12i", 0.0047, 0.3792, 0.6613]], "relaxed_in": "r²SCAN", "before_relaxation": {"source": "a calculated one from the Alexandria database", "space_group": "P-31c", "cell": {"a": 5.547, "c": 11.97}, "sites": [["Rb", "2b", 0, 0, 0], ["Li", "2c", "1/3", "2/3", 0.25], ["Nb", "2d", "2/3", "1/3", 0.25], ["F", "12i", 0.0071, 0.3842, 0.6591]]}}, "values": {"formation_energy_eV_per_atom": -3.239, "energy_above_hull_meV_per_atom": 43, "cohesive_energy_eV_per_atom": 4.8, "band_gap_eV": 0.89, "gap_is_direct": true, "least_direct_gap_eV": 0.89, "density_g_per_cm3": 3.27, "volume_Å3_per_atom": 16.91, "magnetic_order": "ferromagnetic", "kind_of_order_is_decided_in_this_method": false, "net_moment_μB_per_formula_unit": 1.0, "dimensions_of_bonding": 3, "is_polar": false, "nearest_neighbours_Å": {"Nb–F": 1.99, "Li–F": 2.02, "Rb–F": 2.81}, "neighbours": {"Rb": "6 F at 2.81 Å [RbF₆ octahedron, angles 78 to 102°]", "Li": "6 F at 2.02 Å [LiF₆ octahedron, angles 77 to 95°]", "Nb": "6 F at 1.99 Å [NbF₆ octahedron, angles 78 to 95°]", "F": "1 Nb at 1.99 Å, 1 Li at 2.02 Å and 1 Rb at 2.81 Å"}, "shortest_distances_of_other_pairs_Å": {"Li–Nb": 3.12}, "lowest_mixture_of_other_formulas": [{"formula": "Rb2NbF7", "space_group": "P2_1/c", "share_of_atoms": 0.444, "formation_energy_eV_per_atom": -3.376, "structure_is_by_analogy": true}, {"formula": "LiF", "space_group": "Fm-3m", "share_of_atoms": 0.222, "formation_energy_eV_per_atom": -3.171, "structure_is_from": "the Materials Project"}, {"formula": "RbNbF6", "space_group": "R-3", "share_of_atoms": 0.178, "formation_energy_eV_per_atom": -3.415, "structure_is_by_analogy": true}, {"formula": "Nb2F5", "space_group": "Im-3m", "share_of_atoms": 0.156, "formation_energy_eV_per_atom": -3.022, "structure_is_from": "the Materials Project"}], "energy_above_that_mixture_meV_per_atom": 43}, "notes_on_the_results": {"notes": ["The lowest orders that were compared lie within 1 meV per magnetic atom of each other, so in this method the crystal would order only below about 10 K, if at all, unless other pairs of spins couple more strongly.", "Through its 6 F, Li shares edges with 3 Nb. Through its 6 F, Nb shares edges with 3 Li. That count leaves out Rb.", "The magnetic order is undecided, since the lowest states are too close to rank with confidence.", "The band gap is direct, at a point near k = (0.33, 0.3, 0.27). Both edges of the gap belong to the majority spin. The valence bands are as high at M, to within 0.01 eV. The conduction bands are as low at a point near k = (0.33, 0.3, 0.47), to within 0.01 eV. Here k is in the reciprocal axes of the conventional cell.", "Without a U, the gap in r²SCAN of a compound with moments on an open d shell can be several times too narrow."]}, "run_times": {"relaxation_and_ground_state": ["The learned potential PET-MAD, first guess at the structure, which DFT may not use (18 atoms): 13 s on 4 vCPUs (Intel Xeon).", "r²SCAN single point, 6 runs (18 atoms): from 9 s (48 k-points, light settings) to 27 s (48 k-points, spin-polarised, light settings) on 4 vCPUs (Intel Xeon), summing to 1.8 min.", "r²SCAN single point, 7 runs (spin-polarised): from 5 s (36 atoms, 25 k-points, light settings) to 16 s (18 atoms, 192 k-points) on 16 vCPUs, summing to 60 s.", "r²SCAN relaxation (18 atoms, 75 k-points, spin-polarised, 6 steps): 24 s on 16 vCPUs (Intel Xeon).", "r²SCAN single point with band energies, 2 runs (18 atoms, 147 k-points, spin-polarised): 19 s (bands at 72 k-points) and 26 s (bands at 55 k-points) on 16 vCPUs (Intel Xeon).", "Together these used 43 vCPU-minutes."]}}